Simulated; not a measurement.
{"formula": "In3AlN4", "space_group": "Cm", "property": "point defect", "of": {"defect": "O on N's site", "site": ["N", "2a", 0.4326, 0, 0.0973]}, "method": {"name": "r²SCAN supercell at one k-point, searched from several starting structures in PBEsol, relaxed in VASP, given its energies by single points in our DFT code, corrected for its size, and set against HSE06's band edges", "program": "VASP 6.6.1 for the supercells' structures, with our DFT code for their energies, our DFT code for the band edges and the permittivity, and pydefect 0.10.1 for the correction", "known_error": "Twenty donors' levels were 0.15 eV from measured ones on average, but the seven deeper than 0.1 eV were 0.4 off and the worst 1.4; formation energies were 0.5 eV off for Schottky and Frenkel pairs, nearly all in halides, and a like calculation of neutral oxygen vacancies was 0.8 eV off. All those tests but the oxygen vacancies' had VASP's energies for the supercells, and not our DFT code's. The cells weren't relaxed again in our DFT code, which would usually change the energies only slightly."}, "notes": ["Only the nearest neighbours are listed, so longer bonds may be left out."], "caution": "Some of these results are doubtful; see the notes after them.", "values": {"host_band_gap_eV": 1.41, "stable_charges": [1, 0], "further_charges_may_be_stable": true, "transition_levels": [{"charges": "+1/0", "above_valence_band_eV": 1.4, "below_conduction_band_eV": 0.01, "kind": "shallow donor"}], "formation_energy_with_fermi_level_at_valence_band_top_eV": {"+1": -1.19, "0": 0.21}, "formation_energy_with_fermi_level_in_mid_gap_eV": -0.48, "growth_for_these_energies": {"chemical_potentials_from_elements_at_0_K_eV": {"O": -3.47, "N": -0.2}, "in_equilibrium_with": ["the phases into which the crystal would decompose, in its place", "elemental In", "solid AlN from the Materials Project", "solid Al₂O₃ from the Materials Project"]}}, "structure": {"cell": {"a": 12.596, "b": 3.421, "c": 5.952, "beta": 117.86}, "sites": [["In", "2a", 0, 0, 0], ["In", "2a", 0.2424, 0, 0.9055], ["In", "2a", 0.4867, 0, 0.4897], ["Al", "2a", 0.7442, 0, 0.4169], ["N", "2a", 0.1964, 0, 0.2227], ["N", "2a", 0.4326, 0, 0.0973], ["N", "2a", 0.6818, 0, 0.6555], ["N", "2a", 0.9157, 0, 0.5901]], "relaxed_in": "r²SCAN", "starting_structure": "an ordered model of a disordered alloy, made by putting other elements into a structure from the Materials Project or the Crystallography Open Database and relaxing it with the learned potential PET-OMat"}, "ground_state": {"method": "r²SCAN", "program": "our DFT code", "energy_above_hull_meV_per_atom": 69, "magnetic_order": "none"}, "notes_on_the_results": {"notes": ["Charges from +1 to −1 were calculated, in a supercell of 72 atoms whose images lie 10.3 Å apart. There, at one mean-value k-point, away from Γ, VASP relaxed ten defect structures with PBEsol, and then, with r²SCAN, the best at each charge that the defect held. A relaxation stops, often at its first step in the second functional, once it is predicted to gain under 4 meV more in the first or 8 meV in the second, and that gain is counted. One that runs out of steps may have up to 50 meV left. The size correction (after Kumagai and Oba) uses a static permittivity of 11.2 to 12.2 by axis. Of three sites it is on the one that is lowest at a charge of +1, by 0.12 and 0.45 eV in PBEsol. Its other charges were started only there, and on another site its levels may differ. Of the four sites that N has, only three were calculated.", "Aligned by the mean electrostatic potential, HSE06's valence-band top lies 0.52 eV below r²SCAN's, and its conduction-band bottom 0.14 eV above r²SCAN's, whose gap is 0.75 eV with the supercell's settings. Unless it is said below, a deep level stays put while those edges move, so its depth changes by that edge's shift.", "The formation energies and levels are from single points in our DFT code with r²SCAN, at the same k-point, on the structures that VASP relaxed: the perfect cell's and the defect's at a charge of +1. The elements' energies are our DFT code's too, as the chemical potentials are. The structures, the spins, the orbitals that decide which states count and the band masses are VASP's. So are r²SCAN's own gap and band edges above.", "The level (+1/0) is shallow: no deeper state of its electron was found by a search that began in PBEsol, and a hydrogen-like model with a calculated band mass of 0.13 free-electron masses binds it by roughly 0.013 eV.", "At a charge of +1, it has 4 In at 2.16 Å, where N had 4 In at 2.11 Å.", "By these energies the crystal can't form from N₂ at 1000 K and 1 bar (−1.03 eV for N), so, of the growths that its competing phases allow, the one that needs the least of that gas is taken, whether or not it is the best. These energies put the crystal 69 meV per atom above its competing phases of other formulas, so it is taken as level with them, which narrows the chemical potentials' range or fixes them.", "At a charge of −1 each of the search's usual starting structures that settled in PBEsol left the extra electrons in its conduction band, which lies too low, or just below it, in an orbital that reaches far from the defect. In the perfect supercell, the best of nine other k-points puts the lowest empty level 0.81 eV higher than the usual one does. So four distorted starting structures were relaxed again at that k-point, whose total energies can't be set against the usual one's. None gave a settled structure with those electrons localised below the usual k-point's conduction band. A DX centre isn't ruled out.", "With the Fermi level less than 1.19 eV above the valence-band top its energy is below zero, so it would form until it had pushed the Fermi level back. No growth is in equilibrium with so unstable a crystal. Its own atoms' chemical potentials are on average 0.07 eV higher than those that are used, and one element's may be several times that, which would shift the formation energies, but not the levels.", "The remaining notes are on the crystal's structure and ground state.", "At its size, the gap in r²SCAN is typically 20 to 40% too narrow, by our tests, and can be under half the real one."]}, "run_times": {"this_property": ["Our DFT code, r²SCAN single point, 3 runs: from 5 s (8 atoms, 80 k-points) to 50 s (72 atoms, 1 k-point) on 4 vCPUs, summing to 87 s.", "Our DFT code, HSE06 single point (8 atoms, 135 k-points): 39 s on 16 vCPUs (AMD EPYC).", "Our DFT code, r²SCAN single point with band energies (8 atoms, 225 k-points, bands at 4 k-points): 9 s on 4 vCPUs (AMD EPYC).", "Our DFT code, r²SCAN DFPT Γ-point phonons, permittivity and Born charges with their ground state (8 atoms, 384 k-points, 384-point k-mesh for the density and further k-points of its own for the field's response): 61 s on 16 vCPUs (AMD EPYC).", "pydefect, finite-size charge corrections, 9 runs: 2 to 3 s each on 4 vCPUs (Intel Xeon), summing to 20 s.", "Its runs, timed or not, include those on the perfect crystal, and any on an element, but not those behind its hull of competing phases."]}}